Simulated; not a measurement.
{"formula": "FePd2Se2", "space_group": "Ibam", "property": "vacancy", "of": {"defect": "Pd vacancy", "charge": 0}, "method": {"name": "r²SCAN supercell, relaxed in a fixed cell", "program": "dft", "known_error": "In 25 pure metals the vacancy's energy was 0.3 eV from the measured one on average and up to 1.1 eV off; no alloy or metallic compound was checked, and of magnetic compounds only two oxides, whose O vacancies were 0.3 and 0.9 eV too high."}, "notes": ["It is in an antiferromagnetic supercell of 60 atoms that repeats every 10.0 Å.", "In the compound the chemical potential of Pd is at most its element's, and wherever it is lower, the vacancy costs less by as much.", "The remaining notes are on the crystal's structure and ground state.", "r²SCAN can give a metal moments that are too large, or that the real one lacks, and can choose the wrong order."], "caution": "The crystal's structure or ground state is in some doubt; see the notes after the results.", "structure": {"cell": {"a": 6.147, "b": 10.888, "c": 4.985}, "sites": [["Fe", "4a", 0, 0, 0.25], ["Pd", "8j", 0.1249, 0.3907, 0], ["Se", "8j", 0.2185, 0.1453, 0]], "relaxed_in": "r²SCAN", "starting_structure": "a calculated one from the Materials Project"}, "values": {"formation_energy_with_its_atom_put_in_its_element_eV": 0.2, "the_same_with_no_atom_moved_eV": 0.39, "element_as": "fcc Pd (space group Fm-3m, ferromagnetic in r²SCAN, unlike the real metal; the moments lower that metal by about 10 meV per Pd atom)", "change_of_net_moment_muB": 0.5}, "ground_state": {"method": "r²SCAN", "program": "dft", "energy_above_hull_meV_per_atom": 90, "magnetic_order": "antiferromagnetic"}, "notes_on_the_results": {"notes": ["A magnetic order or a slight distortion makes its Pd atoms unlike, and this is the cheapest that was calculated.", "Relaxing moves the nearest atoms: 5 Se by between 0.22 Å inwards and 0.10 Å outwards; 3 Pd by between 0.10 Å inwards and 0.07 Å outwards; 2 Fe by 0.07 Å outwards.", "A learned potential (PET-OMat) gave DFT its first guesses, and found no other low minimum by pushing the atoms around this vacancy. Also relaxed: another Pd, 0.05 eV higher (its largest move is Se's 0.26 Å).", "The remaining notes are on the crystal's structure and ground state.", "In its magnetic order, a distortion strains the crystal by up to 0.5% and shifts atoms by up to 0.06 Å, which is averaged out in the structure that is given."]}, "run_times": {"this_property": ["The learned potential PET-OMat, relaxations of a supercell with a vacancy (59 atoms, 2 defect positions): 30 s on 16 vCPUs (Intel Xeon).", "r²SCAN relaxation in a fixed cell, 3 runs (18 k-points, spin-polarised, 5 steps): from 96 s (59 atoms) to 9.6 min (60 atoms) on 16 vCPUs, summing to 19 min.", "r²SCAN single point, 6 runs (spin-polarised): from 8 s (20 atoms, 54 k-points) to 19 min (59 atoms, 150 k-points) on 16 vCPUs, summing to 34 min.", "Together these used 14 vCPU-hours.", "Its runs, timed or not, include those on the perfect crystal, but not any shared ones behind its element's energy."]}}